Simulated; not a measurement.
{"formula": "C24H26N4O6S2", "space_group": "P-1", "property": "relaxed structure and formation energy", "method": {"name": "r²SCAN+rVV10", "program": "dft", "known_error": "On molecular and organic crystals with hydrogen in our tests, none with a Hubbard U, it put 14 formation energies 0.1 eV per atom below their measured enthalpies, and made volumes 5% too small, on average. Its competing phases and elements may have used any of our builds. Put on one zero, their energies agreed within 0.13 meV per atom in nine of ten, but about one magnetic run in fifty ended in another state."}, "notes": ["The hull is built from a list of measured and predicted phases of these elements, in the same method. Most of those were relaxed by a learned potential and then loosely by DFT, which in a few left the potential's cell as it was.", "The formation energy leaves out zero-point energy, which matters with so much hydrogen, and in our tests those of compounds rich in N–H bonds lay 0.06 to 0.19 eV per atom below their measured enthalpies.", "The cohesive energy is relative to free atoms, and not to free molecules.", "An organic compound can lie far above the hull and still keep, since its bonds change only over high barriers.", "The groups are judged by their atoms' distances, and leave out bonds to metals.", "A label such as C1 counts that element's sites, in the structure's order.", "The formation energy is relative to graphite, H₂ molecules, O₂ molecules, N₂ molecules and orthorhombic S₈.", "Our list of phases has no other structure of this formula, so none was compared.", "In a crystal of molecules, the gap in r²SCAN+rVV10 was typically 35 to 45% narrower than by G₀W₀ in our tests."], "structure": {"cell": {"a": 6.658, "b": 7.345, "c": 12.322, "alpha": 96.37, "beta": 103.19, "gamma": 98.48}, "sites": [["C", "2i", 0.013, 0.4194, 0.028], ["C", "2i", 0.0954, 0.106, 0.132], ["C", "2i", 0.0896, 0.8216, 0.8668], ["C", "2i", 0.1285, 0.6682, 0.9172], ["C", "2i", 0.1642, 0.1642, 0.4551], ["C", "2i", 0.2115, 0.4684, 0.3804], ["C", "2i", 0.2313, 0.1978, 0.0759], ["C", "2i", 0.284, 0.3044, 0.403], ["C", "2i", 0.3165, 0.5966, 0.3286], ["C", "2i", 0.4271, 0.6014, 0.6798], ["C", "2i", 0.4676, 0.2728, 0.3733], ["C", "2i", 0.4965, 0.5608, 0.2976], ["H", "2i", 0.0352, 0.8844, 0.2144], ["H", "2i", 0.0248, 0.0855, 0.3929], ["H", "2i", 0.0708, 0.498, 0.4039], ["H", "2i", 0.1107, 0.2307, 0.5244], ["H", "2i", 0.2008, 0.8892, 0.8251], ["H", "2i", 0.2863, 0.9253, 0.1905], ["H", "2i", 0.2591, 0.7243, 0.3141], ["H", "2i", 0.27, 0.6146, 0.9139], ["H", "2i", 0.2593, 0.0641, 0.4878], ["H", "2i", 0.2913, 0.3932, -0.0174], ["H", "2i", 0.2845, 0.6273, 0.7023], ["H", "2i", 0.3746, 0.1523, 0.0666], ["H", "2i", 0.4724, 0.8534, 0.6098], ["O", "2i", 0.1532, 0.2869, 0.7405], ["O", "2i", 0.4625, 0.3669, 0.8976], ["O", "2i", 0.4343, 0.1036, 0.7536], ["N", "2i", 0.139, 0.9553, 0.1781], ["N", "2i", 0.1854, 0.3441, 0.027], ["S", "2i", 0.3778, 0.2862, 0.7775]], "relaxed_in": "r²SCAN+rVV10", "before_relaxation": {"source": "a measured one from the Crystallography Open Database", "space_group": "P-1", "cell": {"a": 6.861, "b": 7.485, "c": 12.473, "alpha": 94.58, "beta": 100.84, "gamma": 97.84}, "sites": [["C", "2i", 0.0097, 0.4184, 0.028], ["C", "2i", 0.0826, 0.1075, 0.1315], ["C", "2i", 0.0992, 0.8249, 0.873], ["C", "2i", 0.1326, 0.6724, 0.9233], ["C", "2i", 0.1794, 0.1625, 0.4598], ["C", "2i", 0.2106, 0.4558, 0.3755], ["C", "2i", 0.2214, 0.2027, 0.0813], ["C", "2i", 0.2881, 0.3022, 0.4019], ["C", "2i", 0.3052, 0.5828, 0.3209], ["C", "2i", 0.4334, 0.5943, 0.6819], ["C", "2i", 0.4702, 0.2808, 0.3731], ["C", "2i", 0.4845, 0.559, 0.292], ["H", "2i", 0.0314, 0.8989, 0.208], ["H", "2i", 0.075, 0.086, 0.4073], ["H", "2i", 0.0902, 0.4749, 0.3952], ["H", "2i", 0.1215, 0.2226, 0.5141], ["H", "2i", 0.1986, 0.8843, 0.8415], ["H", "2i", 0.2308, 0.9167, 0.1756], ["H", "2i", 0.2478, 0.685, 0.3034], ["H", "2i", 0.2539, 0.6295, 0.9245], ["H", "2i", 0.2726, 0.09, 0.4948], ["H", "2i", 0.278, 0.413, 0.011], ["H", "2i", 0.3129, 0.613, 0.7015], ["H", "2i", 0.3439, 0.1627, 0.0812], ["H", "2i", 0.4717, 0.8207, 0.6085], ["O", "2i", 0.184, 0.2777, 0.7497], ["O", "2i", 0.4637, 0.3754, 0.9004], ["O", "2i", 0.4701, 0.1193, 0.7732], ["N", "2i", 0.1193, 0.9563, 0.1772], ["N", "2i", 0.1833, 0.3503, 0.0332], ["S", "2i", 0.3983, 0.291, 0.7875]]}}, "values": {"formation_energy_eV_per_atom": -0.252, "energy_above_hull_meV_per_atom": 179, "cohesive_energy_eV_per_atom": 4.9, "band_gap_eV": 2.0, "gap_is_direct": false, "least_direct_gap_eV": 2.09, "density_g_per_cm3": 1.54, "volume_Å3_per_atom": 9.25, "magnetic_order": "none", "covalent_groups_of_non_metals_per_formula_unit": {"C10H12N4": 1, "C7H7O3S": 2}, "dimensions_of_bonding": 0, "is_polar": false, "nearest_neighbours_Å": {"H–N": 1.02, "C–H": 1.08, "C–N": 1.33, "C–C": 1.37, "O–S": 1.46}, "neighbours": {"C1 and C2": "1 N at 1.34 to 1.35 Å and 2 C at 1.40 to 1.45 Å", "C3, C4, C6, C9, C10 and C11": "1 H at 1.08 to 1.09 Å and 2 C at 1.37 to 1.41 Å (C–C–C 120 to 121°)", "C5": "3 H (2 at 1.09 and 1 at 1.10 Å) and 1 C at 1.50 Å", "C7": "1 H at 1.08 Å, 1 N at 1.33 Å and 1 C at 1.40 Å (N–C–C 121°)", "C8": "3 C (2 at 1.40 and 1 at 1.50 Å)", "C12": "2 C at 1.39 Å (120° apart) and 1 S at 1.77 Å", "H1 and H6": "1 N at 1.02 Å, facing 1 O at 1.86 to 1.88 Å (N–H···O 167 to 168°)", "H2, H3, H4, H5, H7, H8, H9, H11, H12 and H13": "1 C at 1.08 to 1.10 Å", "H10": "1 N at 1.03 Å, facing 1 O at 1.73 Å (N–H···O 154°)", "O1, O2 and O3": "1 S at 1.46 to 1.48 Å", "N1": "2 H at 1.02 Å (119° apart) and 1 C at 1.34 Å", "N2": "1 H at 1.03 Å and 2 C at 1.33 and 1.35 Å (C–N–C 125°)", "S": "3 O (2 at 1.46 and 1 at 1.48 Å) and 1 C at 1.77 Å"}, "lowest_mixture_of_other_formulas": [{"formula": "C", "share_of_atoms": 0.382}, {"formula": "(NH4)2S", "space_group": "Fm-3m", "share_of_atoms": 0.281, "formation_energy_eV_per_atom": -0.377, "structure_is_from": "OQMD"}, {"formula": "H2O", "space_group": "R-3", "share_of_atoms": 0.226, "formation_energy_eV_per_atom": -1.067, "structure_is_from": "the Materials Project"}, {"formula": "(NH4)2CO3·H2O", "space_group": "Pnma", "share_of_atoms": 0.091, "formation_energy_eV_per_atom": -0.855, "structure_is_from": "OQMD"}, {"formula": "(NH4)2S5", "space_group": "P2_1/c", "share_of_atoms": 0.02, "formation_energy_eV_per_atom": -0.3, "structure_is_from": "the Materials Project"}], "energy_above_that_mixture_meV_per_atom": 179}, "measured": ["Measured at an unlisted temperature: a = 6.861 Å, b = 7.485 Å, c = 12.473 Å, α = 94.58°, β = 100.84° and γ = 97.84° (Karak et al., Journal of the American Chemical Society, 2017; COD 4125500). The relaxed volume is 7.4% smaller. In the measured cell, the relaxed fractional coordinates put the farthest atom 0.40 Å from its measured place."], "notes_on_the_results": {"notes": ["DFT reaches this structure both by itself and after a learned potential has taken the relaxation's first steps. No distortion of lower symmetry was looked for, except any that an order of spins or orbitals brings, so the crystal may be unstable against one.", "Its volume ends 7% smaller than in the measured structure from which it began. The calculation leaves out thermal and zero-point expansion.", "The strongest bonds, judged by their lengths, form separate C₁₀H₁₂N₄ and C₇H₇O₃S groups, and the shortest contact between those is H–O at 1.73 Å. Between atoms other than H it is O–N at 2.70 Å.", "No moments survive from a start with parallel spins.", "The band gap is indirect, from the zone-boundary point k = (0, 0.5, 0) to Γ. The least direct gap lies at the zone-boundary point k = (0, 0.5, 0). Here k is in the reciprocal axes of the conventional cell."]}, "run_times": {"relaxation_and_ground_state": ["The learned potential PET-MAD, first guess at the structure, which DFT may not use (62 atoms): 56 s on 4 vCPUs (AMD EPYC).", "r²SCAN+rVV10 single point, 2 runs (62 atoms, 18 k-points, spin-polarised): 14 s each on 16 vCPUs (AMD EPYC).", "r²SCAN+rVV10 relaxation, 4 runs (62 atoms): from 11 s (18 k-points, 2 steps) to 59 s (18 k-points, 18 steps) on 16 vCPUs (AMD EPYC), summing to 2.0 min.", "r²SCAN+rVV10 single point with band energies, 2 runs (62 atoms, 18 k-points): 15 s (bands at 38 k-points) and 27 s (bands at 103 k-points) on 16 vCPUs (AMD EPYC).", "Together these used 55 vCPU-minutes."]}}